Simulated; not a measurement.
{"formula": "C14H12O10Pb2S2", "space_group": "P2_1/c", "property": "refractive index and optical absorption", "method": {"name": "r²SCAN+rVV10 by independent particles, moved to HSE06's gap, without excitons, local fields, phonons or spin–orbit coupling", "program": "dft", "known_error": "In our tests on 54 crystals with direct gaps over 1.2 eV, it missed the refractive index measured below the gap by 3% on average, while Abbe numbers were about a quarter too high, and absorption near the edge was often only half the measured."}, "notes": ["If p, d or f levels of Pb form a band edge, spin–orbit coupling mixes them, which can shrink the spread between polarisations.", "The onsets share the error of HSE06's gap. In our tests on 150 semiconductors to which it gave 1 to 4 eV, HSE06 missed the measured gap by 0.3 eV on average, and was up to about 1 eV too narrow in ionic ones.", "The remaining notes are on the crystal's structure and ground state.", "The gap in r²SCAN+rVV10 is typically 20 to 30% too narrow, by our tests."], "values": {"refractive_index_at_long_wavelengths": 1.85, "electronic_permittivity": 3.41, "refractive_index_at_589_nm": 1.9, "refractive_index_at_589_nm_by_polarisation": {"along b": 1.89, "at 42° from a": 1.9, "at 48° from c": 1.92}, "birefringence_at_long_wavelengths": 0.014, "birefringence_at_589_nm": 0.029, "abbe_number": 20, "onset_of_direct_absorption_at_1_per_μm_eV": 3.92, "onset_above_band_gap_eV": 0.08, "onset_of_direct_absorption_at_10_per_μm_eV": 3.97, "direct_absorption_at_589_nm_per_μm": 0, "efficiency_of_an_ideal_solar_cell_0.5_μm_thick_by_direct_absorption_percent": 0.1}, "structure": {"cell": {"a": 10.34, "b": 12.597, "c": 6.642, "beta": 95.81}, "sites": [["Pb", "4e", 0.0323, 0.1386, 0.3489], ["H", "4e", 0.2468, 0.6436, 0.5803], ["H", "4e", 0.3234, 0.7298, 0.7665], ["H", "4e", 0.2964, 0.1926, 0.2122], ["H", "4e", 0.3436, 0.5884, 0.7889], ["H", "4e", 0.3355, 0.5393, 0.1499], ["H", "4e", 0.502, 0.6659, 0.0597], ["C", "4e", 0.1576, 0.6464, 0.8516], ["C", "4e", 0.2768, 0.6527, 0.7419], ["C", "4e", 0.3463, 0.0784, 0.9964], ["C", "4e", 0.3682, 0.1359, 0.1724], ["C", "4e", 0.4232, 0.5514, 0.251], ["C", "4e", 0.4411, 0.0066, 0.9345], ["C", "4e", 0.484, 0.1216, 0.2997], ["O", "4e", 0.0982, 0.7311, 0.8904], ["O", "4e", 0.1187, 0.5576, 0.9107], ["O", "4e", 0.1164, 0.1639, 0.966], ["O", "4e", 0.1374, 0.5191, 0.356], ["O", "4e", 0.2125, 0.1279, 0.6548], ["S", "4e", 0.1912, 0.0882, 0.8561]], "relaxed_in": "r²SCAN+rVV10", "starting_structure": "a measured one from the Crystallography Open Database"}, "ground_state": {"method": "r²SCAN+rVV10", "program": "dft", "energy_above_hull_meV_per_atom": 176, "magnetic_order": "none"}, "notes_on_the_results": {"notes": ["Every transition is moved up by 0.70 eV, which makes the least direct gap 3.92 eV, as in HSE06. The band gap in HSE06 is 3.84 eV, and without phonons nothing is absorbed between the two.", "The transition across r²SCAN+rVV10's least direct gap, at Γ, is allowed: its Kane energy 2|p|²/m is 1.02 eV, as a mean over polarisations. That is summed over the 2 transitions within about 0.03 eV of the lowest.", "Some polarisation reaches 1 per μm at 3.92 eV, and at 4.37 eV all of them do, a spread of 0.45 eV. The first polarisation lies at 30° from a and the last perpendicular to the ab plane, 60° apart.", "Up to 11 eV, the mean ε₂, smoothed by 0.1 eV, has peaks of 2.4 at 4.1 eV, 4.6 at 4.9 eV, 2.7 at 5.8 eV and 3.0 at 6.9 eV."]}, "run_times": {"this_property": ["HSE06 single point with band energies (80 atoms, 8 k-points, bands at 6 k-points): 50 s on 32 vCPUs (AMD EPYC).", "r²SCAN+rVV10 single point with independent-particle optics (80 atoms, 24 k-points, 370 bands, k·p interpolation between the k-points): 82 s on 16 vCPUs (AMD EPYC).", "r²SCAN+rVV10 single point with independent-particle optics (80 atoms, 24 k-points, 1 k-point for the optics, 114 empty bands): 51 s on 16 vCPUs (AMD EPYC).", "Together these used 62 vCPU-minutes."]}}